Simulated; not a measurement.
{"formula": "Sc5MoRu6", "space_group": "Immm", "property": "Mössbauer parameters", "of": {"nucleus": "99Ru"}, "method": {"name": "r²SCAN", "program": "dft", "known_error": "In our tests its isomer shifts missed 11 measured ones by 0.06 mm/s on average, of a range of 1.9."}, "notes": ["The parameters are for atoms at rest. Velocities are for the γ ray of 89.4 keV. The coupling is eQVzz, for the excited level's tabulated quadrupole moment Q of +231 mb (Stone, IAEA, INDC(NDS)-0833, 2021). A site's number counts its element's sites in the structure's order.", "The isomer shift is against Ru metal, from the density at the nucleus by a straight line that is fitted to the measured shifts of 11 sites. Four of those are complex ions, which we calculated in salts of our own choice. We haven't compared this nucleus's calculated couplings with measured ones.", "Where the asymmetry is near 1, the signs and Vzz's axis say little."], "caution": "Some of these results are doubtful; see the notes after them.", "values": {"sites": {"Ru1": {"isomer_shift_mm_per_s": -0.07, "quadrupole_coupling_mm_per_s": 0.12, "Vzz_1e21_V_per_m2": 1.57, "asymmetry": 0.96, "Vzz_axis": "along b (towards a neighbouring Ru)"}, "Ru2": {"isomer_shift_mm_per_s": -0.08, "quadrupole_coupling_mm_per_s": 0.03}}, "mean_isomer_shift_mm_per_s": -0.08}, "structure": {"cell": {"a": 4.49, "b": 6.364, "c": 13.42}, "sites": [["Sc", "2a", 0, 0, 0], ["Sc", "4i", 0, 0, 0.3311], ["Sc", "4j", 0.5, 0, 0.1659], ["Mo", "2d", 0.5, 0, 0.5], ["Ru", "4h", 0, 0.2354, 0.5], ["Ru", "8l", 0, 0.2576, 0.1602]], "relaxed_in": "r²SCAN", "starting_structure": "a calculated one from the Alexandria database"}, "ground_state": {"method": "r²SCAN", "program": "dft", "energy_above_hull_meV_per_atom": 0, "magnetic_order": "none"}, "notes_on_the_results": {"notes": ["At Ru1, a coarser mesh of k-points changes the quadrupole coupling by 0.01 mm/s.", "At Ru2, a coarser mesh of k-points changes the quadrupole coupling by 0.01 mm/s.", "So its gradient, in 10²¹ V/m², isn't given as a value: Vzz = +0.40 at 20° to its shortest bond (to Mo) and η = 0.01.", "By Löwdin's projections, Ru1's d orbitals hold 7.47 electrons, and dxy + dx²−y² − (dxz + dyz)/2 − dz² is 0.00, with z along the axis of Vzz; Ru2's d orbitals hold 7.53 electrons, and dxy + dx²−y² − (dxz + dyz)/2 − dz² is +0.13, with z along the axis of Vzz. These counts move charge from anions to cations, so they compare only between sites with like neighbours, and to about 0.03 electron. A positive imbalance makes Vzz more positive, but uneven p orbitals, which aren't counted, often outweigh it."]}, "run_times": {"this_property": ["r²SCAN single point with electric field gradients, 2 runs (12 atoms): 8 s (480 k-points) and 15 s (960 k-points) on 16 vCPUs (AMD EPYC).", "r²SCAN single point (12 atoms, 480 k-points): 15 s on 16 vCPUs (AMD EPYC).", "Together these used 10 vCPU-minutes."]}}